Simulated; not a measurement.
{"material": "amorphous Si₆₁Y₃₉ oxynitride with 14% N", "nominal_atomic_percent": {"N": 8.79, "O": 53.99, "Si": 22.7, "Y": 14.51}, "how_its_cells_were_made": "The learned potential PET-MAD-S 1.6 cooled 6 melts of about 100 atoms (starting temperature 4000 to 4400 K) at 88 to 97 K/ps, with its pressure corrected to DFT's, to 45% of their starting temperature, and then to 300 K in a few ps. VASP, in r²SCAN+rVV10 without spin, then relaxed each glass's atoms and volume at 0 K. Springs kept the hot anions from pairing. So fast a quench leaves more disorder than a real glass has, and the composition may really crystallise or unmix.", "cell": "Number 3 of 6. One cell's values scatter about the glass's.", "atoms_in_the_cell": {"N": 9, "O": 55, "Si": 23, "Y": 15}, "structure": {"method": "A learned potential's quench, last relaxed in r²SCAN+rVV10 by our DFT code.", "cubic_cell_side_angstrom": 10.87, "positions_angstrom": {"N": [[2.57, 5.74, 6.0], [9.13, 0.77, 8.83], [2.76, 0.86, 9.34], [2.54, 5.97, 9.94], [6.04, 2.73, 8.41], [8.43, 6.15, 4.79], [3.88, 7.34, 7.71], [5.62, 6.66, 5.54], [3.27, 8.84, 9.54]], "O": [[9.57, 3.6, 4.15], [5.84, 2.3, 5.12], [10.45, 9.88, 5.99], [9.31, 2.99, 6.93], [0.78, 9.61, 2.15], [0.32, 1.5, 5.25], [8.49, 10.16, 0.6], [2.11, 1.09, 2.55], [4.74, 2.43, 0.56], [6.59, 4.96, 3.44], [10.06, 5.86, 2.73], [1.01, 7.56, 8.53], [0.97, 7.65, 4.21], [4.98, 5.73, 0.39], [2.96, 7.24, 1.27], [2.81, 10.48, 0.62], [3.98, 8.64, 4.99], [9.25, 3.33, 9.61], [2.81, 4.43, 1.39], [9.06, 1.19, 2.5], [0.72, 9.95, 9.94], [2.62, 2.31, 6.94], [4.2, 10.22, 7.28], [8.57, 8.77, 9.37], [0.65, 5.05, 8.13], [8.72, 8.52, 3.16], [7.07, 7.96, 0.59], [9.67, 7.64, 0.69], [4.14, 0.65, 4.62], [6.99, 4.38, 6.16], [0.36, 2.21, 0.88], [5.73, 7.85, 2.95], [6.72, 5.33, 8.64], [2.24, 3.4, 9.59], [3.43, 9.72, 2.84], [5.66, 10.61, 0.52], [6.33, 9.45, 4.8], [1.92, 10.26, 4.94], [1.55, 3.53, 3.82], [4.05, 3.21, 3.38], [8.24, 4.94, 0.46], [0.18, 4.91, 10.71], [9.41, 6.05, 9.18], [5.83, 1.26, 2.66], [9.83, 7.27, 7.13], [5.97, 8.87, 8.72], [6.69, 0.3, 7.03], [7.16, 1.82, 0.26], [4.65, 4.71, 7.14], [1.22, 0.15, 7.38], [8.16, 0.25, 4.92], [0.18, 5.48, 5.13], [8.07, 8.94, 6.59], [2.52, 5.8, 3.41], [0.43, 2.36, 8.22]], "Si": [[3.39, 5.82, 0.57], [4.43, 8.93, 8.18], [9.71, 5.21, 4.17], [2.78, 4.22, 3.06], [1.42, 4.73, 9.61], [7.3, 10.18, 5.92], [9.64, 2.29, 8.33], [1.66, 6.29, 4.75], [6.85, 5.51, 4.93], [5.78, 1.29, 0.98], [10.69, 6.47, 8.19], [2.13, 10.43, 2.1], [2.3, 10.22, 9.94], [2.64, 7.35, 8.92], [5.44, 8.07, 4.53], [9.46, 4.82, 10.3], [8.52, 8.6, 0.13], [0.76, 0.07, 5.81], [4.91, 1.93, 3.88], [6.13, 4.2, 7.6], [1.84, 1.52, 8.14], [3.41, 10.05, 4.45], [4.12, 6.12, 6.51]], "Y": [[9.72, 8.09, 5.0], [0.63, 7.47, 1.92], [0.96, 3.56, 6.12], [7.03, 0.1, 9.24], [6.27, 3.96, 10.46], [7.78, 10.37, 2.8], [7.55, 7.32, 8.05], [10.29, 9.7, 8.24], [0.12, 2.04, 3.04], [7.85, 6.56, 2.25], [8.07, 2.43, 5.27], [4.72, 1.47, 7.0], [4.86, 8.49, 0.98], [2.52, 2.1, 0.4], [9.43, 1.29, 0.31]]}}, "density": {"method": "The volume that VASP's r²SCAN+rVV10 gave after the learned potential's quench.", "known_error": "It was 4% from the measured density (root mean square) in 45 oxide glasses and dense films.", "g_per_cm3": 3.86}, "thermal_conductivity": {"method": "Calculated by the harmonic theory of Allen and Feldman, in r²SCAN+rVV10 without spin, by our plane-wave PAW DFT code. That relaxed the cell's atoms again at its volume, to 0.003 eV/Å, and found its force constants by perturbation theory, at 500 eV and Γ. They were interpolated to 4×4×4 wavevectors, with the long-ranged forces of the Born charges. A mode's diffusivity sums its couplings to the others by the heat flux, and we gave that sum's delta function a Gaussian's standard deviation of 1.3 meV, which is four spacings of the lower half of the modes. The modes have Bose–Einstein statistics, and the structure is frozen at every temperature. Anharmonicity, the long free paths of sound waves, any electrons' heat and a film's interfaces are left out.", "known_error": "It usually reads low, and it failed its check on films. For about 55 bulk oxide glasses at room temperature, it gave a median 0.8 of the measured value, and 0.65 to 1.1 for eight in ten. About a quarter of those were measured as diffusivities, which we multiplied by our own heat capacities. For 19 oxide and nitride films the median was 0.8 too, but that range was 0.5 to 1.6, and it predicted the changes between one laboratory's films no better than assuming none. In–Zn and In–Ga–Zn oxides read 0.45 to 0.75, and no oxide of Hf or Zr could be checked. Other temperatures are nearly unchecked, and the cold values can be much lower still, as Si₃N₄'s was at 100 K.", "cautions": ["Some of these results are doubtful; see the notes after them."], "at_300_k_w_per_m_k": 0.823, "along_x_y_and_z_at_300_k_w_per_m_k": [0.821, 0.791, 0.857], "by_temperature_w_per_m_k": {"100 K": 0.425, "150 K": 0.58, "200 K": 0.688, "250 K": 0.766, "300 K": 0.823, "400 K": 0.901, "500 K": 0.948, "600 K": 0.979}, "notes_on_the_results": {"cautions": ["In this cell, some interpolated modes away from Γ are imaginary, and are left out."]}}, "dielectric_response": {"method": "Perturbation theory in r²SCAN+rVV10 by our DFT code, on a shifted 2×2×2 mesh, with the ions' part from the harmonic modes at Γ. One soft mode can dominate that part in a cell.", "known_error": "These weren't themselves checked against measurements. In 356 oxide cells both constants were a median 2% above those of a method in VASP, whose static constant erred by about 25% against measured oxides. That one was 1.6 to 1.8 times too high for five of nine films with much La or Zr, and only 0.4 to 0.6 of the four highest measured constants, those of Nb₂O₅, SrTa₂O₆, LaLuO₃ and a bismuth borate.", "electronic_dielectric_constant": 3.3, "static_dielectric_constant": 13.0, "mean_born_charges_e": {"N": -2.3, "O": -1.99, "Si": 3.23, "Y": 3.73}}, "run_times": ["r²SCAN+rVV10 relaxation, perturbation theory with a field and Allen–Feldman sums in our DFT code (102 atoms): 487 s on 16 vCPUs (AMD EPYC)."]}